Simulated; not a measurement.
{"formula": "Mg3NpO6", "space_group": "R-3", "property": "effective masses", "method": {"name": "r²SCAN without spin–orbit coupling or phonons, as the bare bands' conductivity masses, averaged over each edge's carriers at 300 K", "program": "The DFT code and BoltzTraP2 26.3.1"}, "notes": ["A carrier's mass is the harmonic mean over directions.", "The distance to the next band is the least at one k-point, among the states within 0.1 eV of the edge.", "A density-of-states mass is that of one band with both spins which would hold as many carriers.", "The moments are held in their order, which a real crystal may have lost at 300 K. Another order, even of nearly the same energy, can halve or double a heavy mass.", "Values are capped at 50 mₑ. A heavier mass is only rough, and the interpolation's noise can make it far too light.", "In reality an actinide's 5f bands are much changed by spin–orbit coupling and by correlation, which are left out, so the figures for any edge that is made of them are only a rough guide.", "Coordinates of k are in the reciprocal axes of the conventional cell.", "The remaining notes are on the crystal's structure and ground state.", "A partly filled 5f shell has several states in r²SCAN, and a calculation can end in one that is up to 0.1 eV per atom above the lowest, with another gap and another ranking of the magnetic orders.", "The ground state's moments on neptunium are the spins alone, without the orbital moments that spin–orbit coupling brings. The real moments on neptunium, and their order, may be quite different, or they may vanish.", "r²SCAN puts the filled 5f levels of neptunium too high and the empty ones too low, so the real gap may be much wider than r²SCAN's, as it was by 1.5 to 2 eV in our tests of three dioxides.", "With spin–orbit coupling a gap in r²SCAN is usually too narrow, so it needn't be nearer the real one than the gap without.", "r²SCAN can choose the wrong magnetic order, or give one to a crystal that really has none."], "caution": "Some of these results are doubtful; see the notes after them.", "values": {"electron_mass_mₑ": 25, "electron_masses_by_direction_mₑ": {"in the ab plane": 24, "along c": 25}, "electron_density_of_states_mass_mₑ": 15, "effective_density_of_conduction_states_at_300_K_per_cm3": 1.4e+21, "conduction_bottom_at": "zone-boundary point k = (0, 1, 0.5)", "distance_to_the_next_conduction_band_of_its_spin_eV": 0.0, "distance_to_the_conduction_bottom_of_the_other_spin_eV": 0.04, "hole_mass_mₑ": "over 50", "hole_masses_by_direction_mₑ": {"in the ab plane": "over 50", "along c": "over 50"}, "hole_density_of_states_mass_mₑ": 30, "effective_density_of_valence_states_at_300_K_per_cm3": 4.2e+21, "valence_top_at": "zone-boundary point k = (0.5, 0.5, 0)", "distance_to_the_next_valence_band_of_its_spin_eV": 0.61, "distance_to_the_valence_top_of_the_other_spin_eV": 0.05}, "structure": {"cell": {"a": 8.842, "c": 10.541}, "sites": [["Mg", "18f", 0.04, 0.2665, 0.2112], ["Np", "3a", 0, 0, 0], ["Np", "3b", 0, 0, 0.5], ["O", "18f", 0.0222, 0.1892, 0.8762], ["O", "18f", 0.0249, 0.2098, 0.3983]], "relaxed_in": "r²SCAN", "starting_structure": "a calculated one from the Alexandria database"}, "ground_state": {"method": "r²SCAN", "program": "dft", "energy_above_hull_meV_per_atom": 43, "magnetic_order": "ferrimagnetic", "kind_of_order_is_decided_in_this_method": false}, "notes_on_the_results": {"notes": ["Holes, whose edge lies at the zone-boundary point k = (0.5, 0.5, 0): 2400 mₑ in the ab plane and 1000 along c, with a harmonic mean of 1700. Their density-of-states mass, that of one band with both spins which would hold as many carriers as all their valleys do, is 30.4 mₑ. At the edge's own wavevector, the next band of its spin lies 0.81 eV lower. Among the states within 0.1 eV of the edge, that vertical distance falls to about 0.61 eV. The other spin's edge lies about 0.05 eV lower.", "HSE06 puts the valence top at Γ, so the holes' masses may differ from these.", "The gap of these bands, 2.23 eV, is well under HSE06's, 4.15, so their edges may be other states than the real ones, or have other shapes.", "The remaining notes are on the crystal's structure and ground state.", "The magnetic order is undecided, since the lowest states are too close to rank with confidence. Its opposed Np moments are equal, as in an antiferromagnet, and it counts as ferrimagnetic only because no symmetry relates their sites."], "on_the_method": {"known_error": "We have no test on magnets or on bands as narrow as its electrons' and holes', whose masses depend strongly on the functional, and whose real carriers often hop as small polarons."}}, "run_times": {"this_property": ["r²SCAN single point with band energies, 5 runs (20 atoms, 6×6×6 k-mesh, spin-polarised): from 32 s (bands at 1 k-point) to 2.0 min (bands at 228 k-points) on 16 vCPUs (Intel Xeon), summing to 5.8 min.", "BoltzTraP2, band interpolation and Boltzmann transport (20 atoms, 16 bands, 234 irreducible k-points): 6 s on 4 vCPUs (Intel Xeon).", "Together these used 93 vCPU-minutes."]}}